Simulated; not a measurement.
{"formula": "Rb2KAlH6", "space_group": "Fm-3m", "property": "effective masses", "method": {"name": "r²SCAN without spin–orbit coupling or phonons, as the bare bands' conductivity masses, averaged over each edge's carriers at 300 K", "program": "The DFT code and BoltzTraP2 26.3.1", "known_error": "We have no test on bands as narrow as its holes', whose masses depend strongly on the functional, and whose real carriers often hop as small polarons, while in our tests the electrons' masses of 12 semiconductors were 8% off HSE06's."}, "notes": ["The distance to the next band is the least at one k-point, among the states within 0.1 eV of the edge.", "The remaining notes are on the crystal's structure and ground state.", "The gap in r²SCAN is typically 20 to 30% too narrow, by our tests."], "values": {"electron_mass_mₑ": 0.41, "electron_density_of_states_mass_mₑ": 0.4, "effective_density_of_conduction_states_at_300_K_per_cm3": 6.4e+18, "conduction_bottom_at": "Γ", "distance_to_the_next_conduction_band_eV": 2.19, "hole_mass_mₑ": 8.7, "hole_density_of_states_mass_mₑ": 21, "effective_density_of_valence_states_at_300_K_per_cm3": 2.4e+21, "valence_top_at": "W", "distance_to_the_next_valence_band_eV": 0.0}, "structure": {"cell": {"a": 8.617}, "sites": [["Rb", "8c", 0.25, 0.25, 0.25], ["K", "4a", 0, 0, 0], ["Al", "4b", 0.5, 0.5, 0.5], ["H", "24e", 0.2949, 0, 0]], "relaxed_in": "r²SCAN", "starting_structure": "a calculated one from the Alexandria database"}, "ground_state": {"method": "r²SCAN", "program": "dft", "energy_above_hull_meV_per_atom": 0, "magnetic_order": "none"}, "run_times": {"this_property": ["r²SCAN single point with band energies, 4 runs (10 atoms, 4×4×4 k-mesh): from 6 s (bands at 10 k-points) to 10 s (bands at 62 k-points) on 4 vCPUs (AMD EPYC), summing to 32 s.", "r²SCAN single point with band energies, 2 runs (10 atoms, 4×4×4 k-mesh, bands at 320 k-points): 6 s each on 16 vCPUs (AMD EPYC).", "BoltzTraP2, band interpolation and Boltzmann transport (10 atoms, 3 bands, 176 irreducible k-points): 7 s on 4 vCPUs (AMD EPYC).", "Together these used 5.8 vCPU-minutes."]}}